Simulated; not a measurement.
{"formula": "BaMn2Sb2", "space_group": "I4/mmm", "property": "relaxed structure and ground state", "method": {"name": "RPBE", "program": "dft", "in_general": "The crystal is relaxed with density functional theory in a plane-wave PAW code, using RPBE, a GGA functional, with spin. DFT starts from a learned potential's guess (PET-MAD or PET-OMat) where that lies near the starting structure, and from the starting structure too where the guess goes far. A few collinear magnetic orders are tried wherever a moment survives, and the relaxation keeps the starting symmetry unless such an order lowers it. All this is at 0 K, for perfectly ordered crystals, without zero-point energy, spin–orbit coupling, a Hubbard U or long-range dispersion forces."}, "values": {"volume_Å3_per_atom": 28.53, "density_g_per_cm3": 5.71, "formation_energy_eV_per_atom": -0.482, "band_gap_eV": 0.31, "least_direct_gap_eV": 0.5, "magnetic_order": "antiferromagnetic", "net_spin_moment_μB_per_formula_unit": 0.0, "largest_atomic_spin_moment_μB": 3.87}, "structure": {"cell": {"a": 4.451, "c": 14.402}, "sites": [["Ba", "2a", 0, 0, 0], ["Mn", "4d", 0, 0.5, 0.25], ["Sb", "4e", 0, 0, 0.3626]], "relaxed_in": "RPBE", "starting_structure": "a calculated one from the Materials Project", "before_relaxation": {"space_group": "I4/mmm", "cell": {"a": 4.53, "c": 12.944}, "sites": [["Ba", "2a", 0, 0, 0], ["Mn", "4d", 0, 0.5, 0.25], ["Sb", "4e", 0, 0, 0.3638]]}}, "notes_on_the_results": {"notes": ["Relaxed BaMn₂Sb₂: space group I4/mmm, 5 atoms in the primitive cell, 28.53 Å³ per atom, 5.71 g/cm³", "Neighbours: Ba has 8 Sb at 3.72 Å. Mn has 4 Sb at 2.75 Å and 4 Mn at 3.15 Å. Sb has 4 Mn at 2.75 Å and 4 Ba at 3.72 Å. The shortest Sb–Sb distance is 3.96 Å.", "Formation energy: −0.482 eV per atom, from bcc Ba (space group Im-3m), α-Mn (space group I-43m, taken as ferrimagnetic, unlike the real metal) and rhombohedral Sb (space group R-3m).", "Magnetism: antiferromagnetic, with no net moment. Spins are opposed in all of the Mn–Mn pairs at 3.15 Å and in none at 4.45 Å. The spins form alternating (101) layers, 2.1 Å apart. The moments within atomic spheres, whose radii are about 0.4 of each atom's shortest bond and so grow with it, are Mn ±3.87 μB.", "This is the lowest state found from 18 collinear starts. On one structure close to the final one, rougher runs with fewer k-points give the states these energies in meV per Mn, by the share of Mn–Mn pairs that are opposed: this order (all at 3.15 Å and all at 7.20 Å), −319; all at 3.15 Å and none at 7.20 Å, −296; half at 3.15 Å and none at 7.20 Å, −212; half at 3.15 Å and half at 7.20 Å, −168; parallel, 0. With each relaxed and with the full k-points, this state lies 298 meV per Mn below parallel spins. The list leaves out further states, from −0.9 up. In the list, the states at −212, −168 and 0 are metals.", "Band gap (RPBE): 0.31 eV, indirect, from a point near k = (0.05, 0.05, 0) to a point near k = (0, 0, 0.56). At their nearest, the two edges' k-points lie 0.26 Å⁻¹ apart. The least direct gap is 0.50 eV, at a point near k = (0, 0, 0.56). Here k is in the reciprocal axes of the conventional cell."]}, "run_times": {"this_calculation": ["RPBE single point, 26 runs (spin-polarised): from 5 s (5 atoms, 75 k-points) to 19 s (10 atoms, 144 k-points, light settings) on 4 vCPUs, summing to 4.0 min.", "RPBE relaxation, 4 runs (spin-polarised): from 10 s (5 atoms, 256 k-points, 2 steps) to 24 s (5 atoms, 147 k-points, 6 steps) on 4 vCPUs, summing to 72 s.", "RPBE relaxation (10 atoms, 128 k-points, spin-polarised, 6 steps): 6 s on 16 vCPUs (AMD EPYC).", "RPBE single point with band energies, 4 runs (5 atoms, 288 k-points, spin-polarised): from 16 s (bands at 87 k-points) to 24 s (bands at 22 k-points) on 4 vCPUs, summing to 78 s.", "Together these used 27 vCPU-minutes."]}}